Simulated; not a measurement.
{"formula": "Sr8Cu4Mn6O15S4", "space_group": "C2/m", "property": "Bader charges", "method": {"name": "r²SCAN, with Bader's analysis of the density", "program": "our DFT code", "known_error": "In our tests on over 100 crystals, our DFT code's and VASP's mean charges of an element differed by 0.01 e in the median, and by about 0.3 e at most, in perchlorates, where our DFT code's match a calculation with all the electrons."}, "notes": ["Sites are numbered by element in the order of the structure's list, and are given only where an element's atoms differ by 0.05 e or more.", "A Bader charge is not an oxidation state: in a salt it's usually smaller, and in an alloy it also counts how the atoms share the space.", "Our own script averages the atoms' charges, and gives any maximum of the density on a bond between two like atoms of a non-metal or metalloid to those atoms.", "Electrons between the atoms, as in an electride, count as an atom's unless the density has a maximum there.", "The remaining notes are on the crystal's structure and ground state.", "Without a U, r²SCAN can turn an insulating oxide or halide with moments into a metal.", "r²SCAN can give a metal moments that are too large, or that the real one lacks, and can choose the wrong order."], "caution": "The crystal's structure or ground state is in some doubt; see the notes after the results.", "structure": {"cell": {"a": 5.483, "b": 34.357, "c": 5.483, "beta": 90.3}, "sites": [["Sr", "8j", 0.2426, 0.0577, 0.7573], ["Sr", "8j", 0.2478, 0.1656, 0.7522], ["Cu", "4g", 0, 0.2501, 0], ["Cu", "4h", 0, 0.2501, 0.5], ["Mn", "4i", 0.242, 0, 0.2419], ["Mn", "8j", 0.2463, 0.388, 0.7463], ["O", "2a", 0, 0, 0], ["O", "2b", 0, 0.5, 0], ["O", "2c", 0, 0, 0.5], ["O", "4g", 0, 0.1145, 0], ["O", "4g", 0, 0.3817, 0], ["O", "4h", 0, 0.1183, 0.5], ["O", "4h", 0, 0.3783, 0.5], ["O", "8j", 0.219, 0.4463, 0.7192], ["S", "8j", 0.2495, 0.2089, 0.2499]], "relaxed_in": "r²SCAN", "starting_structure": "a calculated one from the Materials Project"}, "values": {"mean_charges_e": {"Sr": 1.58, "Cu": 0.43, "Mn": 1.7, "O": -1.32, "S": -1.18}, "charges_of_unlike_sites_e": {"Sr1": 1.62, "Sr2": 1.54, "Mn1": 1.75, "Mn2": 1.68, "O1": -1.23, "O2": -1.3, "O3": -1.3, "O4": -1.35, "O5": -1.34, "O6": -1.34, "O7": -1.32, "O8": -1.33}, "mean_basin_volumes_Å3": {"Sr": 16.1, "Cu": 12.5, "Mn": 8.8, "O": 12.8, "S": 23.0}}, "ground_state": {"method": "r²SCAN", "program": "our DFT code", "energy_above_hull_meV_per_atom": 20, "magnetic_order": "ferrimagnetic", "kind_of_order_is_decided_in_this_method": false}, "notes_on_the_results": {"notes": ["The remaining notes are on the crystal's structure and ground state.", "The magnetic order is undecided, since the lowest states are too close to rank with confidence.", "In its magnetic order, a distortion shifts atoms by up to 0.03 Å, which is averaged out in the structure that is given."]}, "run_times": {"this_property": ["Our DFT code, r²SCAN single point with Bader charges (37 atoms, 196 k-points, spin-polarised): 8.8 min on 16 vCPUs (AMD EPYC)."]}}